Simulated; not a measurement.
{"formula": "PtTeSe4", "space_group": "C2/m", "property": "point defect", "of": {"defect": "Te on Pt's site"}, "method": {"name": "r²SCAN+rVV10 supercell at one k-point, searched from several starting structures in PBEsol, corrected for its size, and set against HSE06's band edges", "program": "VASP 6.6.1, with our DFT code for the band edges and the permittivity, and pydefect 0.10.1 for the correction"}, "notes": ["Only the nearest neighbours are listed, so longer bonds may be left out.", "The remaining notes are on the crystal's structure and ground state.", "Without spin–orbit coupling, a narrow gap in r²SCAN+rVV10 of a compound of Sb, Te, Hg or Tl can be too wide as well as too narrow."], "caution": "Some of these results are doubtful; see the notes after them.", "structure": {"cell": {"a": 12.075, "b": 3.797, "c": 6.588, "beta": 101.02}, "sites": [["Pt", "2a", 0, 0, 0], ["Te", "2d", 0, 0.5, 0.5], ["Se", "4i", 0.1329, 0, 0.3474], ["Se", "4i", 0.3791, 0, 0.0923]], "relaxed_in": "r²SCAN+rVV10", "starting_structure": "a calculated one from the Open Quantum Materials Database"}, "values": {"host_band_gap_eV": 0.43, "stable_charges": [0], "further_charges_may_be_stable": true, "transition_levels": [], "formation_energy_with_fermi_level_at_valence_band_top_eV": {"0": -0.13}, "formation_energy_with_fermi_level_in_mid_gap_eV": -0.13, "growth_for_these_energies": {"favours_the_defect": "most", "chemical_potentials_from_elements_at_0_K_eV": {"Te": 0.0, "Pt": -1.29}, "in_equilibrium_with": ["the phases into which the crystal would decompose, in its place", "solid PtSe₂ from the Materials Project", "solid TeSe₂ from the Materials Project"]}}, "ground_state": {"method": "r²SCAN+rVV10", "program": "our DFT code", "energy_above_hull_meV_per_atom": 63, "magnetic_order": "none"}, "notes_on_the_results": {"notes": ["Its formation energy is below zero at every Fermi level, so either the crystal takes up this defect in bulk, or a competing phase that would limit it isn't listed.", "Charges from +2 to 0 were calculated, in a supercell of 48 atoms whose images lie 10.1 Å apart. There, at one mean-value k-point, away from Γ, VASP relaxed ten defect structures with PBEsol, and then, with r²SCAN+rVV10, the best at each charge that the defect held. A relaxation stops, often at its first step in the second functional, once it is predicted to gain under 4 meV more in the first or 8 meV in the second, and that gain is counted. One that runs out of steps may have up to 50 meV left. The size correction (after Kumagai and Oba) uses a static permittivity of 13 to 63 by axis, from our DFT code's perturbation theory with r²SCAN. That functional gives this crystal a direct gap of only 0.40 eV, so the permittivity is a rough one, from a coarse k-mesh that avoids the points of high symmetry.", "Aligned by the mean electrostatic potential, HSE06's valence-band top lies 0.12 eV below r²SCAN+rVV10's, and its conduction-band bottom 0.20 eV above r²SCAN+rVV10's, whose gap is 0.11 eV with the supercell's settings. These values leave out spin–orbit coupling, which widens the ground state's gap by 0.02 eV. Unless it is said below, a deep level stays put while those edges move, so its depth changes by that edge's shift.", "The defect is neutral at every Fermi level, with no level in the gap.", "At a charge of 0, it has 6 Se at 2.80 to 2.83 Å, where Pt had 6 Se at 2.54 Å.", "These energies put the crystal 63 meV per atom above its competing phases of other formulas, so it is taken as level with them, which narrows the chemical potentials' range or fixes them.", "No run was made at a negative charge, since the search stops where PBEsol shows no level of the defect's own for more electrons, so such a state isn't ruled out.", "No growth is in equilibrium with so unstable a crystal. Its own atoms' chemical potentials are on average 0.06 eV higher than those that are used, and one element's may be many times that, which would shift the formation energies, but not the levels.", "The remaining notes are on the crystal's structure and ground state.", "The crystal's relaxation began in space group P-1 with 6 atoms in the primitive cell, and ended within 0.03 Å of the higher symmetry of space group C2/m."], "on_the_method": {"known_error": "This sort of defect wasn't checked systematically, but donors' levels deeper than 0.1 eV were 0.4 eV from measured ones on average, and anion vacancies' 0.6 eV; formation energies were 0.5 eV off for Schottky and Frenkel pairs, nearly all in halides, and a like calculation of neutral oxygen vacancies was 0.8 eV off."}}, "run_times": {"this_property": ["Our DFT code, r²SCAN single point, 2 runs (6 atoms): 6 s (72 k-points) and 15 s (288 k-points) on 4 vCPUs (AMD EPYC).", "Our DFT code, r²SCAN single point with band energies (6 atoms, 160 k-points, bands at 390 k-points): 10 s on 16 vCPUs (AMD EPYC).", "Our DFT code, r²SCAN single point with band energies, 2 runs (6 atoms, 160 k-points): 14 s (bands at 91 k-points) and 14 s (bands at 90 k-points) on 4 vCPUs (AMD EPYC).", "Our DFT code, HSE06 single point with band energies, 3 runs (6 atoms, 112 k-points): from 3.0 min (bands at 9 k-points) to 4.0 min (bands at 14 k-points) on 16 vCPUs (AMD EPYC), summing to 10 min.", "Our DFT code, HSE06 single point (6 atoms, 112 k-points): 87 s on 16 vCPUs (AMD EPYC).", "Our DFT code, r²SCAN single point with band energies (6 atoms, 128 k-points, bands at 4 k-points): 10 s on 4 vCPUs (AMD EPYC).", "Our DFT code, r²SCAN DFPT permittivity and Born charges with their ground state (6 atoms, 72 k-points): 91 s on 16 vCPUs (AMD EPYC).", "Our DFT code, r²SCAN DFPT Γ-point phonons with their ground state (6 atoms, 72 k-points): 4.5 min on 16 vCPUs (AMD EPYC).", "pydefect, finite-size charge corrections, 5 runs: 2 to 4 s each on 4 vCPUs, summing to 13 s.", "Its runs, timed or not, include those on the perfect crystal, and any on an element, but not those behind its hull of competing phases."]}}